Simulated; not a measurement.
{"kind": "the pinning of a ferroelectric domain wall by a point defect", "material": "AlN", "phase": "wurtzite (P6₃mc), whose non-polar parent has flat hexagonal layers. That phase is assumed, and needn't be the stable one, nor switch in practice", "condition": "on its own relaxed lattice", "wall": "180° wall on (21-30), an IDB* with a kink every 2½ cells, whose step moves those kinks", "defect": "C in place of N, with a charge of −1", "site": "at (0.667, 0.333, 0) of the non-polar parent's cell", "method": "Plane-wave PAW DFT at 0 K, with no applied field and no zero-point energy, in our DFT code, whose builds are named with the runs below. The main method is r²SCAN+rVV10, on whose forces the structures were relaxed. The periodic cell has 216 sites and two walls, and is 27 Å long. Its vectors are held at the clean cell's, midway through a step. The defect repeats every 8.2 Å along the wall, one to 82 Å², and every energy is for that area. A uniform background balances its charge, with no correction. Its images make a charged sheet, whose field can attract a wall that is more polarisable than a domain. One wall was put at 8 places, 1.0 Å apart. At each, the defect began on its own site, wherever the switching had carried that, and its diffusion wasn't searched. Deep in a domain the defect lies 8.5 Å or more from either wall. Each time DFT relaxed it, the learned potential PET-MAD then relaxed 11 shaken copies, and DFT tried the lowest other forms that it found, and those from the wall's other places, if any. A wall's stated distance leaves out any slide or lean of under a fifth of a step. At its lowest place, the host's moves and any empty site count from a clean cell whose wall lies only about there, which can shift them by 0.1 Å or more. A climbing elastic band joins each place to the next. It began on the clean wall's path, and on another too where PET-MAD found a lower one from other orders of the moving rows. The values in r²SCAN, PBEsol, LDA and HSE06 are single points on the main method's structures, stretched to each one's own lattice, which tend to agree better than separate relaxations would. Our DFT code's energies are on a shifted 2×2×1 k-mesh, at a cutoff of 540 eV (510 in HSE06). Its search for lower electronic states was on for each of those points, which were closed shells, without spin.", "numerical_checks": "For 55 cases in AlN, GaN and ZnO, a cell of 1.5 or 2 times the area, with longer columns, changed 54 bindings by 0.012 eV on average (7% of their mean size, and 0.15 eV at most, though some under 0.04 eV rose by half or more), and one by 0.22 eV, or 46% (GaN's N vacancy with a charge of +3, which took another form in the wider cell). But the barrier through the defect, less the clean wall's, fell in 46 of the 47 that have one, on average by about 100% of its mean size, and in nine enough to change its sign. For three defects in PbTiO₃, at 2.25 times the area, those two changes were 27% and 87%. For six at HfO₂'s Pbca wall, at twice the area, they were 7% and 104%, and for a charged vacancy the second changed sign. At another of HfO₂'s (010) walls three bindings fell by 8 to 38%, most for a charged vacancy that had held the wall partway through a step. So barriers, and such bindings, hold only for the cell that is named. Other walls of fluorites, and the niobates, hadn't been compared so. In 16 cases VASP's bindings on the same structures differed by 4% on average. Three times as many shaken copies changed none of 15 defects in AlN, HfO₂ and PbTiO₃ by over 1 meV, but shakes can miss a lower form altogether. Only fluorites can have had such starts, and the method says if they did. ", "series": ["The 180° wall on (21-30), an IDB* with a kink every 2½ cells, whose step moves those kinks, in AlN, on its own relaxed lattice, with a defect at (0.667, 0.333, 0) of the non-polar parent's cell, in a supercell of 216 sites, changing the defect", "The 180° wall on (21-30), an IDB* with a kink every 2½ cells, whose step moves those kinks, in AlN, with C in place of N, with a charge of −1, at (0.667, 0.333, 0) of the non-polar parent's cell, changing the biaxial strain", "The 180° wall on (21-30), an IDB* with a kink every 2½ cells, whose step moves those kinks, in AlN, with C in place of N, with a charge of −1, at (0.667, 0.333, 0) of the non-polar parent's cell, changing the cell's width"], "lab_check": "No measured barrier or binding energy was found, nor any directly measured wall energy, so those are unchecked. The main method met five of six marks on walls' structure and gap, which were set beforehand. At GaN's (10-10) wall one domain's Ga layers lie 7.5 pm along c from the other's N layers, against a measured 8 ± 1 (7% less), and the wall expands by 4.7 pm, against 0 ± 4, which is the miss (1.7% of the planes' spacing; Labat et al., doi:10.1021/acsnano.5b03857). That plane is lower than (11-20), as is seen. The gap there is unchanged within 0.4%, where luminescence suggests a fall of 0.55% (arXiv:1607.04036). That met its mark only barely, so small changes of a gap shouldn't be trusted. In GaN with 31% Sc, the steps between facing columns are 2% larger for the metals, and 15% smaller for N, than those imaged in a film that its authors modelled at that share (arXiv:2312.08645).", "frame": "The wall lies in the xy plane, with the domain A above it and B below, and a step moves it upwards, so that B grows. From the non-polar parent, A's cations are shifted against its anions towards +x, and B's towards −x, and at a 90° wall both towards +z as well. A row is a line of atoms along x.", "meanings": "The binding energy is how far the lowest of the wall's places lies below the defect deep in the domain that it prefers. It's about zero or negative for a defect that repels the wall. The highest climb is the largest rise from any place to a later one as the wall passes, where steps beyond those calculated are taken to have the clean barrier.", "binding_energy_eV": {"r²SCAN+rVV10": 0.014, "r²SCAN": 0.014, "PBEsol": 0.008, "LDA": 0.01, "HSE06": 0.01}, "energy_deep_in_B_less_that_deep_in_A_eV": {"r²SCAN+rVV10": 0.0, "r²SCAN": 0.0, "PBEsol": 0.0, "LDA": 0.0, "HSE06": 0.0}, "clean_wall's_barrier_eV": {"r²SCAN+rVV10": 1.025, "r²SCAN": 1.027, "PBEsol": 0.94, "LDA": 0.976, "HSE06": 1.011}, "barrier_of_the_step_through_the_defect_upwards_and_downwards_eV": {"r²SCAN+rVV10": [0.876, 0.876], "r²SCAN": [0.885, 0.885], "PBEsol": [0.793, 0.793], "LDA": [0.825, 0.825], "HSE06": [0.866, 0.866]}, "highest_climb_to_pass_the_defect_upwards_and_downwards_eV": {"r²SCAN+rVV10": [1.108, 1.094], "r²SCAN": [1.116, 1.102], "PBEsol": [1.012, 1.004], "LDA": [1.049, 1.039], "HSE06": [1.098, 1.087]}, "agreement": "Every method puts the defect's binding energy to the wall within 0.02 of zero. The methods agree on the sign of the barrier of the step through the defect, as the mean of its two directions, less the clean wall's, and span 7% of the largest value. The methods agree on the sign of the highest climb to pass the defect, in the harder direction, less the clean wall's barrier, and span 18% of the largest value.", "as_the_wall_passes": {"states": ["defect deep in A", "wall 3.7 Å below the defect", "top of band 1", "wall 2.7 Å below the defect", "top of band 2", "wall 1.7 Å below the defect", "top of band 3", "wall 0.7 Å below the defect", "top of band 4", "wall 0.3 Å above the defect", "top of band 5", "wall 1.4 Å above the defect", "top of band 6", "wall 2.4 Å above the defect", "top of band 7", "wall 3.4 Å above the defect", "defect deep in B"], "energies_eV": {"r²SCAN+rVV10": [0.0, 0.007, 1.041, -0.008, 1.039, -0.014, 1.006, 0.047, 0.923, 0.047, 1.094, 0.068, 1.043, 0.005, 1.058, 0.021, 0.0], "r²SCAN": [0.0, 0.007, 1.043, -0.008, 1.042, -0.014, 1.01, 0.053, 0.938, 0.052, 1.102, 0.073, 1.046, 0.005, 1.06, 0.021, 0.0], "PBEsol": [0.0, 0.008, 0.957, -0.004, 0.958, -0.008, 0.927, 0.043, 0.836, 0.043, 1.004, 0.062, 0.96, 0.007, 0.972, 0.02, 0.0], "LDA": [0.0, 0.008, 0.993, -0.005, 0.993, -0.01, 0.961, 0.041, 0.866, 0.041, 1.038, 0.06, 0.994, 0.006, 1.009, 0.02, 0.0], "HSE06": [0.0, 0.007, 1.029, -0.005, 1.029, -0.01, 0.998, 0.054, 0.92, 0.054, 1.087, 0.074, 1.033, 0.006, 1.045, 0.02, 0.0]}}, "in_r²SCAN+rVV10": {"clean_wall_energy_mJ_per_m2": 292, "single_domain": {"lattice_Å": {"a": 3.104, "c": 4.973}, "change_of_polarisation_as_the_wall_passes_by_Berry_phases_µC_per_cm2": 269.7}, "deep_in_A": {"C in place of N": {"distances_to_the_nearest_counter_ions_Å": [1.89, 1.89, 1.89, 1.91, 2.98], "Bader_charge": -3.09}, "furthest_move_of_a_host_atom": "Al, by 0.08 Å"}, "deep_in_B": {"C in place of N": {"distances_to_the_nearest_counter_ions_Å": [1.89, 1.89, 1.89, 1.91, 2.98], "Bader_charge": -3.09}, "furthest_move_of_a_host_atom": "Al, by 0.08 Å"}, "at_the_lowest_of_the_wall's_places": {"C in place of N": {"distances_to_the_nearest_counter_ions_Å": [1.87, 1.88, 1.89, 1.9, 3.0], "Bader_charge": -3.1}, "furthest_move_of_a_host_atom": "Al, by 0.07 Å"}}, "from_the_last_filled_level_to_the_first_empty_one_on_the_k-mesh_deep_in_A_deep_in_B_and_at_the_lowest_place_eV": {"about": "The charged sheet bends the bands across this cell, which can narrow these by 1 eV or more, and in a squat cell its images can widen them. So they're neither the crystal's gap nor a lone defect's level.", "r²SCAN+rVV10": [4.22, 4.22, 4.17], "HSE06": [4.92, 4.92, 4.87], "with_the_walls_and_no_defect": {"r²SCAN+rVV10": 5.59, "HSE06": 6.35}}, "structure_in_r²SCAN+rVV10": {"about": "The atoms within 3.9 Å of the defect at the lowest of the wall's places, in Å from it.", "atoms": ["C 0.000 0.000 0.000", "Al 0.571 -1.758 -0.306", "Al 0.575 1.189 -1.334", "Al 0.574 0.587 1.700", "Al -1.898 -0.004 -0.006", "Al 2.996 -0.004 -0.004", "N 2.493 0.597 1.731", "N 2.518 1.192 -1.372", "N 2.521 -1.787 -0.328", "N -2.548 -1.757 -0.299", "N -0.002 2.941 -1.018", "N -2.550 1.191 -1.333", "N -2.543 0.595 1.714", "N -0.018 2.360 2.072", "N -0.019 -2.968 1.027", "N -0.018 -0.587 3.093", "N 0.485 -2.363 -2.113", "N 0.480 0.595 -3.148", "Al -0.119 -1.151 -3.389", "Al 0.566 3.498 0.678", "Al -1.917 2.897 -0.990", "Al 0.563 -2.338 2.704", "Al -1.908 -2.924 1.006", "Al -1.913 -0.575 3.039", "Al -1.912 2.337 2.035"]}, "run_times": ["r²SCAN+rVV10 relaxation of the unit cell in our DFT code, with starts or steps proposed by the learned potential PET-MAD, and its Berry phases (4 atoms): 26 s on 8 vCPUs (AMD EPYC).", "r²SCAN+rVV10 relaxations and elastic bands of a clean wall in our DFT code, with starts or steps proposed by the learned potential PET-MAD (108 atoms): 710 s on 8 vCPUs (AMD EPYC).", "r²SCAN+rVV10 single points in our DFT code, with a search for lower electronic states, 3 runs (108 to 216 atoms): 142 to 789 s each on 8 vCPUs (AMD EPYC).", "r²SCAN+rVV10 relaxations and elastic bands of the clean wall in the defect's cell, in our DFT code, with starts or steps proposed by the learned potential PET-MAD (216 atoms): 2,170 s on 16 vCPUs (AMD EPYC).", "r²SCAN+rVV10 relaxations of the defect with the wall at one place, in our DFT code, with starts or steps proposed by the learned potential PET-MAD, 10 runs (216 atoms): 127 to 179 s each on 8 vCPUs (AMD EPYC).", "r²SCAN+rVV10 relaxations in our DFT code, where the defect's forms at the wall's places differed, from each other's: 7 s on 8 vCPUs (AMD EPYC).", "r²SCAN+rVV10 elastic bands of one step of the wall, in our DFT code, with starts or steps proposed by the learned potential PET-MAD, 7 runs (216 atoms): 700 to 1,459 s each on 8 vCPUs (AMD EPYC).", "r²SCAN relaxation of the unit cell in our DFT code, with starts or steps proposed by the learned potential PET-MAD, and its Berry phases (4 atoms): 22 s on 8 vCPUs (AMD EPYC).", "r²SCAN single points in our DFT code, with a search for lower electronic states, 2 runs (216 atoms): 356 to 649 s each on 8 vCPUs (AMD EPYC).", "PBEsol relaxation of the unit cell in our DFT code, with starts or steps proposed by the learned potential PET-MAD, and its Berry phases (4 atoms): 20 s on 8 vCPUs (AMD EPYC).", "PBEsol single points in our DFT code, with a search for lower electronic states, 2 runs (216 atoms): 223 to 428 s each on 8 vCPUs (AMD EPYC).", "LDA relaxation of the unit cell in our DFT code, with starts or steps proposed by the learned potential PET-MAD, and its Berry phases (4 atoms): 17 s on 8 vCPUs (AMD EPYC).", "LDA single points in our DFT code, with a search for lower electronic states, 2 runs (216 atoms): 212 to 455 s each on 8 vCPUs (AMD EPYC).", "HSE06 relaxation of the unit cell in our DFT code, with starts or steps proposed by the learned potential PET-MAD (4 atoms): 19 s on 8 vCPUs (AMD EPYC).", "HSE06 single points in our DFT code, with a search for lower electronic states, 2 runs (216 atoms): 95 to 181 s each on one H200."]}